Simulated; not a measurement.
{"formula": "LiMnTiF6", "space_group": "P321", "property": "magnetic ground state among collinear orders", "method": {"name": "r²SCAN+U (U = 1.7 eV on Mn and 1.4 eV on Ti)", "program": "dft", "known_error": "On oxides and halides with a U in our tests, it told rightly whether a magnet has a net moment or is an antiferromagnet in 158 of 184, missed measured ordered moments by 0.3 μB on average, and gave an order to 10 of 11 that really have none. Its competing phases and elements may have used one too. Put on one zero, their energies agreed within 0.13 meV per atom in nine of ten, but about one magnetic run in fifty ended in another state."}, "notes": ["The moments are spins alone, and a site's is that within a sphere whose radius is about 0.4 of its atom's shortest bond.", "In our tests on five chlorides and bromides, the gap in r²SCAN with a U was up to 1.5 eV too narrow. We have tested no fluoride, whose gap may be several eV too narrow."], "caution": "Some of these results are doubtful; see the notes after them.", "structure": {"cell": {"a": 8.721, "c": 4.733}, "sites": [["Li", "1a", 0, 0, 0], ["Li", "2d", "1/3", "2/3", 0.4964], ["Mn", "3e", 0.641, 0, 0], ["Ti", "3f", 0.3099, 0, 0.5], ["F", "6g", 0.1114, 0.5298, 0.7314], ["F", "6g", 0.1114, 0.2223, 0.7654], ["F", "6g", 0.2256, 0.4404, 0.2782]], "relaxed_in": "r²SCAN+U (U = 1.7 eV on Mn and 1.4 eV on Ti)", "starting_structure": "a calculated one from the Materials Project"}, "values": {"magnetic_order": "ferrimagnetic", "kind_of_order_is_decided_in_this_method": false, "net_moment_μB_per_formula_unit": 4.0, "magnetisation_T": 0.45, "site_moments_μB": {"Mn": 4.26, "Ti": -0.71}, "list_of_orders": [{"order": "spins opposed in 1/3 of the Mn–Ti pairs at 3.73 Å, all at 3.77 Å and none of the Ti–Ti pairs at 4.68 Å", "energy_meV_per_magnetic_atom": -3.6}, {"order": "the ground state's order (spins opposed in all of the Mn–Ti pairs at 3.73 Å, all at 3.77 Å and none of the Ti–Ti pairs at 4.68 Å)", "energy_meV_per_magnetic_atom": -3.4}, {"order": "spins opposed in half of the Mn–Ti pairs at 3.73 Å, half at 3.77 Å and 2/3 of the Ti–Ti pairs at 4.68 Å", "energy_meV_per_magnetic_atom": -3.2}, {"order": "parallel spins", "energy_meV_per_magnetic_atom": 0}]}, "ground_state": {"method": "r²SCAN+U", "program": "dft", "energy_above_hull_meV_per_atom": 0}, "notes_on_the_results": {"notes": ["By their coarse meshes of k-points, the list's energies can be several meV off.", "The magnetic order is undecided, since the lowest states are too close to rank with confidence. One of them has opposed spins and no net moment, and the values are for another. Spins are opposed in all of the Mn–Ti pairs at 3.73 Å and in all at 3.77 Å.", "No state is clearly lower than this one, of those found from 13 collinear starts. The list's distances and energies, per Mn or Ti atom, are from rougher runs with fewer k-points, on the structure relaxed from parallel spins. With the full k-points, and relaxed only where that promised a gain, this state lies 3.4 meV per Mn or Ti atom below parallel spins. Relaxing this order promised next to no gain, so its structure is the one to which the parallel start relaxed. The list leaves out further states, from −2.4 up.", "The electrons with a U may settle in several states, and this is the lowest that a search found in this cell."]}}